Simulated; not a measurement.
{"formula": "HgZn3S4", "space_group": "P-43m", "property": "electronic permittivity and Born charges", "method": {"name": "HSE06 perturbation theory, with the ions held, on the structure from r²SCAN", "program": "dft", "known_error": "In our tests of HSE06 on 19 crystals without moments, the electronic permittivity was typically 2% from the measured one, and at worst 35% too low."}, "notes": ["The indices and the reflectance, at normal incidence, hold well below the gap and above the vibrations, and the polarisability is by Clausius and Mossotti's relation.", "Tensors have x along a and y in the plane of a and b, and a Born tensor is that of the atom at its site's listed position, with a row for each direction of the field.", "The structure's stability wasn't tested in HSE06.", "The values leave out spin–orbit coupling.", "The remaining notes are on the crystal's structure and ground state.", "The gap in r²SCAN is typically 20 to 30% too narrow, by our tests."], "values": {"electronic_permittivity": 5.68, "refractive_index": 2.38, "principal_refractive_indices": [2.384, 2.384, 2.384], "birefringence": 0.0, "reflectance_below_the_gap": 0.167, "electronic_polarisability_Å3_per_formula_unit": 24.5, "electronic_permittivity_tensor": [[5.68, 0, 0], [0, 5.68, 0], [0, 0, 5.68]], "born_charges_e": [{"site": "Hg", "mean": 2.42}, {"site": "Zn", "mean": 2.1, "tensor": [[2.11, 0, 0], [0, 2.09, 0], [0, 0, 2.09]]}, {"site": "S", "mean": -2.18, "tensor": [[-2.18, -0.03, -0.03], [-0.03, -2.18, -0.03], [-0.03, -0.03, -2.18]]}]}, "structure": {"cell": {"a": 5.52}, "sites": [["Hg", "1a", 0, 0, 0], ["Zn", "3c", 0, 0.5, 0.5], ["S", "4e", 0.2644, 0.2644, 0.2644]], "relaxed_in": "r²SCAN", "starting_structure": "a calculated one from the Alexandria database"}, "ground_state": {"method": "r²SCAN", "program": "dft", "energy_above_hull_meV_per_atom": 25, "magnetic_order": "none"}, "run_times": {"this_property": ["HSE06 single point (8 atoms, 32 k-points): 11 s on 16 vCPUs (AMD EPYC).", "HSE06 DFPT permittivity and Born charges with their ground state (8 atoms, 32 k-points, 32-point k-mesh for the field's response in a reduced basis, 384-point k-mesh for the sum of the electric susceptibility, 3×3×3 k-mesh for the exact exchange in that response): 5.5 min on 16 vCPUs (AMD EPYC).", "Together these used 90 vCPU-minutes."]}}